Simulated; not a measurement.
{"formula": "YMnB", "space_group": "P4/nmm", "property": "magnetic moments under pressure", "method": {"name": "r²SCAN+rVV10, from cells of slightly less and more volume with the shape and atoms relaxed, at 0 K", "program": "dft", "known_error": "In our tests of r²SCAN on three strongly magnetic metals, the net moment's fall with pressure was within 12% of the measured one in two of them, but three times too small in YFe₂, and in 29 crystals whose d ln m/d ln V was 1 or more, another meta-GGA found no magnetic order in half, and typically differed by a factor of two in the rest."}, "notes": ["Its molecules, chains or layers are only weakly bound to one another, so the modulus, and any slope per GPa, is rough.", "The remaining notes are on the crystal's structure and ground state.", "r²SCAN+rVV10 can give a metal moments that are too large, or that the real one lacks, and can choose the wrong order."], "values": {"log_moment_slope_with_log_volume": 0.73, "hydrostatic_bulk_modulus_GPa": 79.3}, "structure": {"origin_choice": 2, "cell": {"a": 3.537, "c": 7.945}, "sites": [["Y", "2c", 0.25, 0.25, 0.3067], ["Mn", "2a", 0.75, 0.25, 0], ["B", "2c", 0.25, 0.25, 0.8546]], "relaxed_in": "r²SCAN+rVV10", "starting_structure": "a calculated one, made by putting other elements into a structure from the Materials Project or the Crystallography Open Database and relaxing it with the learned potential PET-OMat"}, "ground_state": {"method": "r²SCAN+rVV10", "program": "dft", "energy_above_hull_meV_per_atom": 53, "magnetic_order": "ferromagnetic"}, "notes_on_the_results": {"notes": ["With 2% less and more volume (steps of 0.02 in ln V), and the shape and atoms relaxed, in the same magnetic order, the pressure changes by +1.66 and −1.51 GPa, which is a bulk modulus of 79.3 GPa. Each 1% of volume changes a by 0.27% and c by 0.46%.", "The integral of the spin density's size, which is 0.89 μB per atom, changes by −1.46% when squeezed and by +1.47% when stretched, so d ln m/d ln V is 0.73. The net moment changes by −0.039 and +0.039 μB per formula unit."]}, "run_times": {"this_property": ["r²SCAN+rVV10 relaxation in a fixed cell, 5 runs (6 atoms, 968 k-points, spin-polarised): from 6 s (1 step) to 20 s (3 steps) on 16 vCPUs, summing to 59 s."]}}